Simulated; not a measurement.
{"material": "P6₃/mmc Tc(10-10) on Cmc2₁ MoP₂(010)", "family": "joints between two conductors", "design": {"substrate": "MoP2", "film": "Tc", "fit": 1}, "method": "One abrupt interface between two stoichiometric slabs in vacuum, at 0 K, with the film strained to the substrate. Indices are on the axes of each space group's standard setting. Each crystal was relaxed beforehand in r²SCAN+rVV10 in VASP. The learned potential PET-MAD ranked its faces and endings, and with D3 chose the arrangement, and but for magnetic metals and some other magnets set the film's thinning and inner displacements and each slab's far face, which DFT holds as they are. r²SCAN+rVV10 in our DFT code (PAW, 480 eV, dipole correction) relaxed up to 6 Å on each side of the interface, and the same atoms of each slab alone, for up to three pairs of endings. The values are those of the pair with the highest work of separation less the cost of its two cuts, which is the potential's less what the bare slabs gain in DFT.", "check_against_measurements": {"summary": "The works were compared with published values for 30 pairs. The 6 pairs of solid elements, whose values rest on estimated surface energies, were 0.27 J/m² off (root mean square), but the 24 of a metal on a carbide, nitride or boride, mostly measured as liquid drops and then raised by 28% (the median by which the solid metals' calculated surface energies exceed their liquids' measured surface tensions), were 1.3 J/m² too high on average, and their differences hardly beat predicting none (1.15 against 1.26 J/m²). The work functions of 41 faces, nearly all of elements, were 0.31 eV off, and 0.11 eV too low on average. Works between other compounds, and the distance, are unchecked. About a fifth of the library was added after this comparison: most of its magnets, ordered alloys and semimetals, every crystal of over 24 atoms, and those with Pr, Nd or a noble gas.", "properties": {"work of separation": {"bar": "missed, with an error in a change of 1.18 J/m², against a bar of 0.45 and 1.44 for predicting no change", "least_change_taken_as_resolved": "1.45 J/m²"}, "contact potential": {"bar": "missed, with an error in a change of 0.41 eV, against a bar of 0.30 and 0.82 for predicting no change", "least_change_taken_as_resolved": "0.45 eV"}}}, "warnings": ["Nothing tests how far the two crystals would react in time, or whether this interface could be grown. Other faces, endings or oxygen contents can give very different values."], "substrate": {"formula": "MoP2", "space_group": "Cmc2_1", "lattice_lengths_A": [3.156, 11.183, 4.99], "face": "(010)", "cells_in_the_ending": 1, "outer_planes_before_relaxing": "P, MoP at 1.3 Å", "on_the_relaxed_bare_face": "each element's outermost atom lies at a depth of 0.0 Å for P and 1.3 Å for Mo", "bare_work_function_eV": 4.92}, "film": {"formula": "Tc", "space_group": "P6_3/mmc", "lattice_lengths_A": [2.733, 2.733, 4.377], "face": "(10-10)", "cells_in_the_ending": 1, "outer_planes_before_relaxing": "Tc, Tc at 0.8 Å, Tc at 2.4 Å", "note": "The lattice lengths are the unstrained crystal's, and the bare levels the strained film's.", "bare_work_function_eV": 4.58}, "fit": "4 cells of Tc(10-10) on 3 of MoP₂(010), with [1-21-3] along [001], in 47.2 Å² and 94 atoms; the film is strained by +3.7% and −4.8% in the plane and +1.4% along its normal", "values": {"work_of_separation_J_per_m2": 3.61, "shortest_distance_across_A": 2.25, "contact_potential_eV": -0.33}, "standard_errors": {}, "definitions": {"work_of_separation_J_per_m2": "The energy to part the interface into two relaxed slabs, with the film still strained.", "shortest_distance_across_A": "The shortest distance between an atom of the substrate and one of the film.", "contact_potential_eV": "The film's work function less the substrate's, on the bare faces that join."}, "search": ["the learned potential PET-MAD, with D3's dispersion, relaxed 32 placings, and has a work of separation of 3.85 J/m² for this one", "MoP₂ ends, before relaxing and in one cell of its face, in P, MoP at 1.3 Å", "Tc ends, before relaxing and in one cell of its face, in Tc, Tc at 0.8 Å, Tc at 2.4 Å"], "other_endings": [], "bonding": "shortest distance across 2.25 Å (Tc–P, the film's atom first); contacts within 1.17 times their covalent radii and 0.7 Å of both atoms' shortest: Tc–P 23.3 per nm² at 2.25–2.84 Å, Tc–Mo 4.2 per nm² at 2.82–3.01 Å", "structure": {"cell_A": [[0.0, 4.99, 0.0], [-9.467, 0.0, 0.0], [0.0, 0.0, 40.96]], "symbols": "P Mo P P Mo P P Mo P P Mo P P Mo P P Mo P P Mo P P Mo P P Mo P P Mo P P Mo P P Mo P P Mo P P Mo P P Mo P P Mo P P Mo P P Mo P Tc Tc Tc Tc Tc Tc Tc Tc Tc Tc Tc Tc Tc Tc Tc Tc Tc Tc Tc Tc Tc Tc Tc Tc Tc Tc Tc Tc Tc Tc Tc Tc Tc Tc Tc Tc Tc Tc Tc Tc", "substrate_atoms": 54, "positions_from_the_learned_potential_A": [[-4.74, 3.59, 6.8], [-6.31, 4.97, 8.15], [-4.74, 1.91, 8.2], [-4.74, 4.4, 9.89], [-6.32, 2.49, 10.12], [-4.74, 1.01, 11.32], [-6.31, 3.48, 12.41], [-4.73, 4.99, 13.61], [-6.31, 1.9, 13.88], [-3.16, 4.4, 15.43], [-4.73, 2.49, 15.7], [-6.31, 0.98, 16.9], [-4.75, 3.51, 17.97], [-6.31, 0.02, 19.23], [-4.74, 1.88, 19.36], [-4.73, 4.38, 21.09], [-3.17, 2.47, 21.14], [-4.75, 1.26, 22.53], [-1.58, 3.59, 6.8], [-3.16, 4.97, 8.15], [-1.58, 1.91, 8.2], [-1.58, 4.4, 9.89], [-3.16, 2.49, 10.12], [-1.58, 1.01, 11.32], [-3.16, 3.48, 12.41], [-1.58, 4.99, 13.61], [-3.16, 1.9, 13.88], [-0.0, 4.4, 15.43], [-1.58, 2.49, 15.7], [-3.16, 0.98, 16.9], [-1.57, 3.49, 17.98], [-3.17, 4.98, 19.19], [-1.55, 1.87, 19.42], [-1.6, 4.27, 20.97], [-9.45, 2.49, 21.24], [-1.65, 0.9, 22.33], [-7.9, 3.59, 6.8], [-0.0, 4.97, 8.15], [-7.89, 1.91, 8.2], [-7.89, 4.4, 9.89], [-0.0, 2.49, 10.12], [-7.9, 1.01, 11.32], [-9.47, 3.48, 12.41], [-7.89, 4.99, 13.61], [-9.47, 1.9, 13.88], [-6.31, 4.4, 15.43], [-7.89, 2.49, 15.7], [-9.47, 0.98, 16.9], [-7.89, 3.5, 17.99], [-9.46, 4.98, 19.21], [-7.92, 1.91, 19.43], [-7.88, 4.39, 21.04], [-6.28, 2.54, 21.12], [-7.71, 1.46, 22.65], [-7.27, 2.36, 34.16], [-7.28, 4.86, 33.44], [-6.09, 1.74, 31.92], [-6.1, 4.23, 31.06], [-7.28, 2.36, 29.49], [-7.31, 4.81, 28.65], [-6.06, 1.71, 27.18], [-6.17, 4.16, 26.08], [-7.18, 2.07, 24.85], [-7.64, 4.19, 23.35], [-0.17, 3.61, 34.16], [-0.18, 1.12, 33.44], [-8.45, 2.99, 31.92], [-8.47, 0.49, 31.06], [-0.18, 3.6, 29.49], [-0.2, 1.1, 28.65], [-8.45, 2.92, 27.05], [-8.5, 0.4, 26.33], [-0.19, 3.55, 24.76], [-0.14, 1.09, 23.98], [-2.54, 4.86, 34.16], [-2.54, 2.37, 33.44], [-1.35, 4.24, 31.92], [-1.37, 1.74, 31.06], [-2.54, 4.85, 29.49], [-2.57, 2.36, 28.66], [-1.39, 4.2, 27.08], [-1.39, 1.71, 26.27], [-2.49, 4.83, 24.71], [-2.64, 2.37, 23.9], [-4.9, 1.12, 34.16], [-4.91, 3.61, 33.44], [-3.72, 0.49, 31.92], [-3.74, 2.98, 31.06], [-4.91, 1.11, 29.49], [-4.93, 3.63, 28.61], [-3.69, 0.54, 27.09], [-3.76, 3.04, 26.24], [-4.86, 1.16, 24.82], [-4.79, 3.82, 23.47]], "relaxed_positions_A": [[-4.74, 3.59, 6.8], [-6.31, 4.97, 8.15], [-4.74, 1.91, 8.2], [-4.74, 4.4, 9.89], [-6.32, 2.49, 10.12], [-4.74, 1.01, 11.32], [-6.31, 3.48, 12.41], [-4.73, 4.99, 13.61], [-6.31, 1.9, 13.88], [-3.16, 4.4, 15.43], [-4.73, 2.49, 15.7], [-6.31, 0.98, 16.9], [-4.75, 3.52, 17.99], [-6.31, 0.03, 19.26], [-4.74, 1.9, 19.39], [-4.73, 4.42, 21.14], [-3.18, 2.5, 21.17], [-4.78, 1.17, 22.55], [-1.58, 3.59, 6.8], [-3.16, 4.97, 8.15], [-1.58, 1.91, 8.2], [-1.58, 4.4, 9.89], [-3.16, 2.49, 10.12], [-1.58, 1.01, 11.32], [-3.16, 3.48, 12.41], [-1.58, 4.99, 13.61], [-3.16, 1.9, 13.88], [0.0, 4.4, 15.43], [-1.58, 2.49, 15.7], [-3.16, 0.98, 16.9], [-1.57, 3.51, 17.98], [-3.17, 5.0, 19.2], [-1.56, 1.9, 19.42], [-1.59, 4.26, 20.95], [-9.42, 2.5, 21.24], [-1.58, 0.94, 22.21], [-7.9, 3.59, 6.8], [-0.0, 4.97, 8.15], [-7.89, 1.91, 8.2], [-7.89, 4.4, 9.89], [-0.0, 2.49, 10.12], [-7.9, 1.01, 11.32], [-9.47, 3.48, 12.41], [-7.89, 4.99, 13.61], [-9.47, 1.9, 13.88], [-6.31, 4.4, 15.43], [-7.89, 2.49, 15.7], [-9.47, 0.98, 16.9], [-7.88, 3.51, 18.0], [-9.45, 4.99, 19.23], [-7.9, 1.93, 19.44], [-7.86, 4.42, 21.14], [-6.28, 2.56, 21.18], [-7.75, 1.43, 22.7], [-7.38, 2.02, 34.16], [-7.39, 4.52, 33.44], [-6.2, 1.4, 31.92], [-6.22, 3.89, 31.07], [-7.39, 2.02, 29.5], [-7.46, 4.44, 28.66], [-6.15, 1.46, 27.22], [-6.28, 3.87, 26.19], [-7.32, 1.89, 24.89], [-7.63, 4.16, 23.5], [-0.28, 3.27, 34.16], [-0.29, 0.78, 33.44], [-8.56, 2.65, 31.92], [-8.58, 0.15, 31.07], [-0.29, 3.26, 29.5], [-0.31, 0.78, 28.67], [-8.62, 2.54, 27.07], [-8.6, 0.05, 26.27], [-0.31, 3.3, 24.71], [-0.24, 0.91, 24.01], [-2.65, 4.52, 34.16], [-2.66, 2.03, 33.44], [-1.46, 3.9, 31.92], [-1.48, 1.4, 31.07], [-2.66, 4.51, 29.5], [-2.72, 1.98, 28.67], [-1.45, 3.92, 27.11], [-1.52, 1.36, 26.26], [-2.61, 4.45, 24.74], [-2.84, 1.92, 23.91], [-5.02, 0.78, 34.16], [-5.02, 3.27, 33.44], [-3.83, 0.15, 31.92], [-3.85, 2.64, 31.07], [-5.02, 0.77, 29.5], [-5.02, 3.31, 28.66], [-3.84, 0.13, 27.07], [-3.86, 2.66, 26.27], [-5.05, 0.78, 24.81], [-5.04, 3.46, 23.78]], "largest_force_eV_per_A": 0.079}, "run_times": ["structure search with the learned potential PET-MAD and D3 (94 atoms): 121 s on 16 vCPUs (AMD EPYC).", "r²SCAN+rVV10 relaxation of a slab in our DFT code, 4 runs (40 to 94 atoms): 45 to 1,050 s each on 16 vCPUs (AMD EPYC, Intel Xeon).", "r²SCAN+rVV10 single point of a slab in our DFT code, 3 runs (40 to 94 atoms): 41 to 260 s each on 16 vCPUs (AMD EPYC, Intel Xeon)."]}